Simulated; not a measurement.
{"formula": "AgGa2AsSe2", "space_group": "I-4m2", "property": "point defect", "of": {"defect": "Ag on Ga's site"}, "method": {"name": "HSE06 supercell at one k-point, with the atoms held where r²SCAN+rVV10 left them after a search in PBEsol, and corrected for its size", "program": "VASP 6.6.1, with our DFT code for the band gap and the permittivities, and pydefect 0.10.1 for the correction", "known_error": "This sort of defect wasn't checked systematically, but donors' levels deeper than 0.1 eV were 0.3 eV from measured ones on average, and anion vacancies' 0.5 eV."}, "notes": ["Only the nearest neighbours are listed, so longer bonds may be left out.", "The remaining notes are on the crystal's structure and ground state.", "r²SCAN+rVV10 puts Cu's and Ag's filled d levels too high, so such a compound's gap is typically 0.6 to 1.1 eV too narrow, and can close."], "caution": "Some of these results are doubtful; see the notes after them.", "structure": {"cell": {"a": 3.963, "c": 18.236}, "sites": [["Ag", "2a", 0, 0, 0], ["Ga", "4e", 0, 0, 0.3273], ["As", "2c", 0, 0.5, 0.25], ["Se", "4f", 0, 0.5, 0.5946]], "relaxed_in": "r²SCAN+rVV10", "starting_structure": "a calculated one, made by putting other elements into a structure from the Materials Project or the Crystallography Open Database and relaxing it with the learned potential PET-OMat"}, "values": {"host_band_gap_eV": 0.92, "further_charges_may_be_stable": true}, "ground_state": {"method": "r²SCAN+rVV10", "program": "our DFT code", "energy_above_hull_meV_per_atom": 24, "magnetic_order": "none"}, "notes_on_the_results": {"notes": ["Charges from 0 to −4 were calculated, in a supercell of 54 atoms whose images lie 11.9 Å apart. There, at one mean-value k-point, away from Γ, VASP relaxed 16 defect structures with PBEsol, and then, with r²SCAN+rVV10, the best at each charge that the defect held. A relaxation stops, often at its first step in the second functional, once it is predicted to gain under 4 meV more in the first or 8 meV in the second, and that gain is counted. One that runs out of steps may have up to 50 meV left. The size correction (after Kumagai and Oba) uses a static permittivity of 9.8 to 11.4 by axis, from our DFT code's perturbation theory with r²SCAN. That functional gives this crystal a direct gap of only 0.40 eV, so the permittivity is a rough one, from a coarse k-mesh that avoids the points of high symmetry.", "VASP then ran HSE06 on three of the defect's structures and on the perfect cell, with the atoms held. Those are the states that were stable in r²SCAN or might become so, with any other spin that lay lowest in PBEsol but that neither of the two could hold, and the hybrid hasn't tested any other charge. The valence-band top is the perfect cell's highest level, moved by r²SCAN's step from its k-point to the true top, and the gap of 0.9 eV is HSE06's by our DFT code.", "As the Fermi level rises through the gap, the defect's charge goes from 0 to −1, then −2. (0/−1) lies 0.28 eV above the valence-band top and 0.63 eV below the conduction-band bottom. (−1/−2) lies 0.79 eV above the valence-band top and 0.13 eV below the conduction-band bottom. No positive state was found to be stable in the gap.", "Counting from the valence-band top, the study from r²SCAN+rVV10's energies, in the same gap, has (0/−1) at 0.41 eV; (−1/−2) at 0.82 eV. Not all of that study's levels are settled.", "At a charge of −2, it has 2 As at 2.55 Å and 2 Se at 2.57 Å, where Ga had 2 As at 2.43 Å and 2 Se at 2.44 Å, and lies 0.4 Å off the site. At a charge of −1, with one unpaired electron and 57% of the atoms' spin on two As, one Ag and one Se, it has 2 As at 2.52 Å and 2 Se at 2.57 Å, where Ga had 2 As at 2.43 Å and 2 Se at 2.44 Å. At a charge of 0, it has 2 As at 2.51 Å and 2 Se at 2.56 Å, where Ga had 2 As at 2.43 Å and 2 Se at 2.44 Å.", "Where Ag has a partly filled d or f shell, its levels are less sure, since its structures and spins come from semilocal functionals, and a hybrid too can misplace such a shell. No run was made at a positive charge, since the search stops where PBEsol shows no level of the defect's own for more holes, so such a state isn't ruled out. That near the conduction-band bottom, and at so high a charge, (−1/−2) may not lie in the gap at all, given the error of the correction for the cell's size."]}, "run_times": {"this_property": ["Our DFT code, r²SCAN single point, 2 runs (6 atoms): 11 s (256 k-points) and 16 s (64 k-points) on 4 vCPUs.", "Our DFT code, r²SCAN single point with band energies, 4 runs (6 atoms): from 9 s (243 k-points, bands at 3 k-points) to 15 s (243 k-points, bands at 87 k-points) on 4 vCPUs, summing to 43 s.", "Our DFT code, HSE06 single point, 2 runs (6 atoms, 147 k-points): 32 to 40 s each on 16 vCPUs (AMD EPYC).", "Our DFT code, r²SCAN DFPT permittivity and Born charges with their ground state (6 atoms, 64 k-points): 4.3 min on 4 vCPUs (AMD EPYC).", "Our DFT code, r²SCAN DFPT Γ-point phonons with their ground state (6 atoms, 64 k-points): 12 min on 4 vCPUs (AMD EPYC).", "pydefect, finite-size charge corrections, 23 runs: 2 to 5 s each on 4 vCPUs (AMD EPYC), summing to 72 s.", "Its runs, timed or not, include those on the perfect crystal, and the semilocal search for the defect's structures."]}}